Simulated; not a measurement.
{"formula": "ZnAs2", "space_group": "P2_1/c", "property": "relaxed structure and ground state", "method": {"name": "r²SCAN", "program": "dft", "in_general": "The crystal is relaxed with density functional theory in a plane-wave PAW code, using r²SCAN, a meta-GGA functional, with spin. DFT starts from a learned potential's guess (PET-MAD or PET-OMat) where that lies near the starting structure, and from the starting structure too where the guess goes far. A few collinear magnetic orders are tried wherever a moment survives, and the relaxation keeps the starting symmetry unless such an order lowers it. All this is at 0 K, for perfectly ordered crystals, without zero-point energy, spin–orbit coupling, a Hubbard U or long-range dispersion forces."}, "structure": {"cell": {"a": 9.274, "b": 7.69, "c": 8.015, "beta": 102.48}, "sites": [["Zn", "4e", 0.0817, 0.2493, 0.3946], ["Zn", "4e", 0.3888, 0.6002, 0.2232], ["As", "4e", 0.067, 0.7442, 0.8924], ["As", "4e", 0.2377, 0.5127, 0.4329], ["As", "4e", 0.2434, 0.5082, 0.9364], ["As", "4e", 0.3852, 0.5759, 0.7194]], "relaxed_in": "r²SCAN", "starting_structure": "a measured one from the Crystallography Open Database", "before_relaxation": {"space_group": "P2_1/c", "cell": {"a": 9.287, "b": 7.691, "c": 8.01, "beta": 102.28}, "sites": [["Zn", "4e", 0.0809, 0.2479, 0.3957], ["Zn", "4e", 0.3925, 0.5963, 0.2207], ["As", "4e", 0.0691, 0.7468, 0.8919], ["As", "4e", 0.2401, 0.513, 0.4345], ["As", "4e", 0.2414, 0.5082, 0.9368], ["As", "4e", 0.3803, 0.5776, 0.7226]]}}, "values": {"volume_Å3_per_atom": 23.25, "density_g_per_cm3": 5.12, "formation_energy_eV_per_atom": -0.223, "cohesive_energy_eV_per_atom": 2.63, "band_gap_eV": 0.52, "least_direct_gap_eV": 0.52, "magnetic_order": "none"}, "measured": ["Measured at an unlisted temperature: a = 9.287 Å, b = 7.691 Å, c = 8.010 Å and β = 102.28° (Fleet, Acta Crystallographica B 30, 122, 1974; COD 2106677). The relaxed volume is 0.2% smaller. In the measured cell, the relaxed fractional coordinates put every atom within 0.06 Å of its measured place."], "notes_on_the_results": {"notes": ["Relaxed ZnAs₂: space group P2_1/c, 24 atoms in the primitive cell, 23.25 Å³ per atom, 5.12 g/cm³", "Neighbours: Zn1 has 4 As at 2.41 to 2.47 Å [ZnAs₄ tetrahedron]. Zn2 has 4 As (1 at 2.45, 1 at 2.49 and 2 at 2.50 Å) [ZnAs₄ tetrahedron, angles 106 to 124°]. As1 has 2 Zn at 2.41 and 2.42 Å and 2 As at 2.42 and 2.43 Å. As2 has 2 As at 2.43 and 2.45 Å and 2 Zn at 2.47 and 2.50 Å. As3 has 2 As at 2.42 and 2.45 Å and 2 Zn at 2.46 and 2.50 Å. As4 has 2 As at 2.45 Å and 2 Zn at 2.45 and 2.49 Å.", "Formation energy: −0.223 eV per atom, from hcp Zn (space group P6_3/mmc) and black As (space group Cmce, not its usual form).", "Magnetism: no moments survive from a start with parallel spins.", "Band gap (r²SCAN): 0.52 eV, direct, at Γ."]}, "run_times": {"this_calculation": ["The learned potential PET-MAD, first guess at the structure, which DFT may not use (24 atoms): 23 s on 4 vCPUs (AMD EPYC).", "r²SCAN single point, 3 runs (24 atoms): from 13 s (72 k-points) to 19 s (3×3×3 k-mesh, spin-polarised) on 16 vCPUs (AMD EPYC), summing to 50 s.", "r²SCAN relaxation (24 atoms, 36 k-points, 5 steps): 23 s on 16 vCPUs (AMD EPYC).", "r²SCAN single point with band energies, 2 runs (24 atoms, 40 k-points): 10 s (bands at 5 k-points) and 35 s (bands at 99 k-points) on 16 vCPUs (AMD EPYC).", "Together these used 33 vCPU-minutes."]}}